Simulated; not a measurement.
{"material": "amorphous SiO₂/largely crystalline HfO₂ with an oxide layer of 50% Ra and 50% Zr, at 10.9×10¹⁴ cations/cm²", "family": "thinner and thicker dipole layers between amorphous silica and largely crystalline hafnia", "design": {"dopant": "Ra", "codopant": "Zr", "share": 50, "cations": 12}, "added_cations_1e14_per_cm2": {"Ra": 5.44, "Zr": 5.44}, "method": "Learned potentials made this structure. NEP89 quenched the two films, and PET-MAD relaxed them, and then, with every mass set to 25 u, melted the middle of the stack at 5000 K, held it at 3200 K for 4.5 ps, cooled it to 1400 K in 9 ps and then to 100 K, and relaxed it. r²SCAN at 500 eV (PAW, Γ point, dipole correction) then relaxed it for up to 12 steps, towards 0.12 eV/Å. Atoms tagged 0 stayed where the potentials put them, and those tagged 2 moved as one body. The undoped stacks' and crystalline oxides' values were calculated beforehand in the DFT code, with the same PAW files. A threshold shift is the vacuum step of a blank, which is the same stack with a layer of HfO₂, less this stack's. The blank's layer has as many cations as this one. What HSE06 adds to the blank is taken from a blank with eight. No cell was tested for whether bonds still join the silica to the hafnia.", "check_against_measurements": "At this dose the method failed its check. With La, Al and Y, mean shifts from the blank were 0.37 V off, where predicting no shift gives 0.29, though the three came out in the measured order. From the stack with no layer, which wasn't the check's zero, they were 0.20 V off. The measured values were interpolated or scaled from other doses, and the other elements and quantities are unchecked at this one. No measured shift was compared for Ra. No measured shift was compared for Zr.", "limits": "There is no silicon channel, gate metal or fixed charge, and the layer was put at the interface by hand. The potentials have no explicit long-range electrostatics. PET-MAD's energies favour large dipoles more than r²SCAN's do, so it probably exaggerates differences between layers. The slab's free faces can set its gap. The melt's height is fixed by an assumed volume for each oxide, which the added thickness mostly repeats.", "note": "This is one small glass. Its step scatters from glass to glass by 0.6 to 1.2 V, depending on the layer, so only the mean of many is a prediction. A state's shares are as the DFT code divides it among the atoms, and another division would give other shares.", "zero_of_the_shifts": "The blank only adds HfO₂ to HfO₂, which should shift nothing, yet its vacuum step lies 0.41 ± 0.05 V from that of the stack with no layer, for an unknown cause. So the zero of these shifts is unsure by about that much, and those from the blank were mostly more negative than the measured ones.", "threshold_shift_of_all_cells_V": {"mean": -0.946, "standard_error": 0.072, "cells": 127, "mean_from_the_stack_with_no_layer": -0.534}, "r2SCAN": {"vacuum_step_hafnia_less_silica_eV": -0.658, "slab_gap_eV": 3.997, "highest_filled_state_shares": {"O": 0.93, "Si": 0.01, "Hf": 0.02, "Zr": 0.02, "Ra": 0.02}, "lowest_empty_state_shares": {"O": 0.43, "Si": 0.0, "Hf": 0.46, "Zr": 0.06, "Ra": 0.03}, "threshold_shift_V": -0.628, "largest_force_left_eV_per_angstrom": 0.404, "dopants": {"Ra": {"effective_coordination_number": 6.68, "oxygen_bond_angstrom": 2.861, "share_of_its_oxygens_on_Si": 0.28, "share_of_its_oxygens_on_Hf": 0.58}, "Zr": {"effective_coordination_number": 5.47, "oxygen_bond_angstrom": 2.103, "share_of_its_oxygens_on_Si": 0.21, "share_of_its_oxygens_on_Hf": 0.54}}, "Si_O_Si_bridges": 45, "oxygens_on_one_Si": 6, "O_O_bonds": 0}, "structure_from_the_learned_potentials": {"cell_angstrom": [10.5, 10.5, 31.0], "elements": "O O Si Si Si Si O Si O O O Si O O O O O O O O Si Si Si Si O O O O O O O Si O O O O O O Si O Si O O O Si Si Si Si O O Si Si Si O O O Si O O O O O O Si Si Si O O O O O O Hf O O O Hf O Hf O O Hf Hf O Hf O O O O Hf O Hf Hf O O O O O O O O O O O O O O O O Hf O O Hf Hf O Hf O O O O Hf Hf Hf O Hf Hf Hf Hf O O O O O O Hf O O O O Hf Hf O O Hf O Zr Ra Zr O O O O O Ra O O O Ra O O Zr O O Ra Ra O Zr Ra Zr O O O O Zr", "tags": "010000111110011101010010010000100010011011011011111011111011000100110000112111222221222122211122112221212111111212222112121212211211222112112121111111111111111111111111111111", "positions_angstrom": [[1.488, 1.186, 6.982], [3.755, 1.307, 10.178], [5.208, 3.607, 6.326], [2.001, 6.512, 8.547], [0.108, 1.765, 7.676], [2.524, 10.424, 6.756], [7.824, 0.838, 13.327], [8.876, 2.097, 13.086], [3.024, 3.422, 11.388], [3.348, 1.435, 13.021], [6.436, 2.043, 11.552], [10.142, 4.735, 7.976], [2.964, 9.984, 8.275], [8.528, 7.603, 10.115], [4.826, 9.428, 10.033], [9.602, 1.642, 11.701], [0.076, 7.246, 5.182], [3.418, 8.588, 12.006], [6.92, 10.474, 6.194], [5.518, 10.234, 12.476], [5.449, 0.636, 6.528], [6.545, 5.991, 6.468], [4.062, 4.65, 11.475], [3.738, 6.014, 6.191], [5.057, 3.62, 7.942], [6.681, 3.839, 9.934], [7.717, 6.801, 5.712], [5.443, 2.107, 5.849], [2.614, 6.814, 5.358], [1.752, 9.341, 5.824], [2.22, 7.091, 10.063], [5.653, 4.68, 9.006], [9.348, 0.839, 7.167], [1.266, 7.563, 7.551], [7.549, 10.05, 10.937], [9.539, 5.99, 7.156], [3.376, 6.123, 7.776], [5.838, 7.684, 11.907], [8.772, 6.028, 10.563], [9.103, 8.836, 6.297], [4.955, 8.979, 11.575], [0.17, 1.805, 9.279], [10.342, 3.314, 7.196], [8.059, 3.479, 12.733], [6.877, 3.744, 11.558], [9.23, 7.217, 6.112], [2.955, 1.776, 11.52], [6.856, 0.553, 12.008], [4.507, 5.202, 10.026], [9.19, 4.949, 9.386], [0.044, 0.915, 10.615], [4.172, 0.146, 9.153], [10.442, 6.699, 13.076], [7.515, 5.514, 11.528], [9.99, 6.173, 11.625], [3.342, 5.906, 12.203], [2.578, 7.246, 11.634], [7.96, 9.428, 8.392], [1.502, 0.976, 11.332], [9.984, 9.93, 10.211], [6.523, 4.466, 5.9], [3.907, 4.44, 5.763], [3.986, 0.092, 6.008], [8.503, 9.22, 9.908], [1.427, 7.761, 5.934], [8.323, 10.082, 6.965], [5.445, 4.319, 12.358], [1.391, 7.411, 12.72], [5.176, 6.732, 6.001], [1.083, 5.178, 8.587], [6.45, 5.825, 8.118], [5.37, 0.556, 8.148], [7.646, 4.16, 21.561], [0.902, 4.192, 16.407], [7.61, 4.128, 23.995], [3.94, 3.463, 20.743], [7.634, 1.0, 21.61], [1.418, 7.95, 20.487], [7.611, 7.909, 25.374], [0.616, 6.663, 23.793], [4.111, 4.134, 24.005], [5.861, 5.245, 24.279], [4.109, 7.912, 25.38], [6.94, 0.481, 19.729], [5.861, 0.001, 24.287], [0.611, 4.133, 24.004], [9.36, 1.363, 25.767], [7.523, 5.418, 20.059], [2.36, 1.368, 25.774], [4.11, 2.664, 25.398], [5.861, 1.365, 25.765], [3.183, 7.595, 19.13], [8.175, 7.256, 20.59], [4.044, 5.802, 19.346], [2.361, 9.06, 25.811], [2.361, 3.813, 25.818], [6.196, 2.949, 18.551], [6.373, 8.084, 20.441], [9.357, 3.809, 25.816], [0.614, 9.387, 23.995], [4.103, 1.415, 23.811], [3.468, 1.748, 18.648], [2.359, 6.618, 25.758], [2.172, 5.294, 22.043], [7.609, 1.411, 23.809], [0.137, 10.195, 19.587], [8.811, 2.579, 20.995], [5.906, 5.187, 22.167], [2.361, 10.237, 22.026], [4.126, 5.391, 21.301], [7.011, 8.444, 14.396], [4.099, 6.663, 23.794], [0.454, 9.575, 21.382], [0.613, 7.91, 25.379], [5.863, 9.056, 25.806], [2.361, 0.006, 24.292], [7.611, 9.383, 23.988], [9.397, 5.205, 22.143], [10.039, 6.246, 19.811], [4.109, 9.388, 23.995], [6.425, 9.213, 18.788], [0.61, 2.664, 25.399], [5.125, 2.128, 19.859], [9.362, 6.613, 25.746], [0.501, 6.431, 21.615], [9.361, 5.244, 24.278], [2.36, 5.25, 24.283], [4.209, 9.389, 21.623], [5.847, 10.408, 22.161], [5.864, 3.81, 25.817], [3.756, 9.631, 15.527], [9.799, 6.881, 16.987], [5.859, 6.616, 25.745], [0.612, 1.415, 23.812], [7.611, 2.662, 25.395], [3.823, 7.528, 21.18], [9.401, 0.134, 22.155], [9.359, 9.054, 25.804], [1.644, 6.693, 18.08], [0.126, 5.22, 18.138], [9.362, 0.0, 24.288], [4.705, 7.999, 17.736], [7.609, 6.657, 23.791], [2.388, 3.098, 17.387], [8.542, 8.513, 19.117], [3.504, 0.005, 17.502], [2.451, 6.163, 15.376], [0.128, 8.517, 18.241], [5.568, 10.481, 17.243], [9.722, 7.954, 13.827], [3.808, 4.091, 16.516], [7.991, 5.984, 14.894], [2.117, 9.147, 17.971], [1.43, 0.046, 14.247], [5.11, 6.761, 14.84], [1.172, 3.703, 18.972], [9.675, 7.997, 21.812], [6.241, 5.309, 17.641], [7.562, 3.185, 15.587], [9.942, 9.445, 16.587], [5.438, 8.615, 15.804], [4.3, 9.814, 19.658], [9.871, 2.405, 14.306], [1.295, 2.626, 21.393], [8.535, 1.697, 17.788], [9.002, 4.317, 17.399], [6.592, 6.693, 13.481], [5.182, 2.385, 14.813], [8.766, 7.99, 15.653], [7.162, 8.405, 16.972], [6.333, 2.558, 21.501], [0.097, 5.468, 14.096], [2.351, 1.363, 16.382], [9.193, 4.255, 15.316]]}, "structure_after_r2SCAN": {"cell_angstrom": [10.5, 10.5, 31.0], "elements": "O O Si Si Si Si O Si O O O Si O O O O O O O O Si Si Si Si O O O O O O O Si O O O O O O Si O Si O O O Si Si Si Si O O Si Si Si O O O Si O O O O O O Si Si Si O O O O O O Hf O O O Hf O Hf O O Hf Hf O Hf O O O O Hf O Hf Hf O O O O O O O O O O O O O O O O Hf O O Hf Hf O Hf O O O O Hf Hf Hf O Hf Hf Hf Hf O O O O O O Hf O O O O Hf Hf O O Hf O Zr Ra Zr O O O O O Ra O O O Ra O O Zr O O Ra Ra O Zr Ra Zr O O O O Zr", "tags": "010000111110011101010010010000100010011011011011111011111011000100110000112111222221222122211122112221212111111212222112121212211211222112112121111111111111111111111111111111", "positions_angstrom": [[1.488, 1.186, 6.982], [3.723, 1.32, 10.133], [5.208, 3.607, 6.326], [2.001, 6.512, 8.547], [0.108, 1.765, 7.676], [2.524, 10.424, 6.756], [7.722, 0.686, 13.231], [8.811, 1.887, 12.894], [2.911, 3.312, 11.416], [3.376, 1.225, 12.953], [6.358, 1.65, 11.275], [10.142, 4.735, 7.976], [2.964, 9.984, 8.275], [8.678, 7.459, 9.884], [4.791, 9.41, 10.016], [9.502, 1.302, 11.554], [0.076, 7.246, 5.182], [3.349, 8.492, 11.978], [6.92, 10.474, 6.194], [5.527, 9.967, 12.466], [5.449, 0.636, 6.528], [6.545, 5.991, 6.468], [4.011, 4.485, 11.418], [3.738, 6.014, 6.191], [5.057, 3.62, 7.942], [6.683, 3.785, 9.889], [7.717, 6.801, 5.712], [5.443, 2.107, 5.849], [2.614, 6.814, 5.358], [1.752, 9.341, 5.824], [2.231, 7.05, 10.06], [5.653, 4.68, 9.006], [9.348, 0.839, 7.167], [1.266, 7.563, 7.551], [7.628, 9.717, 10.958], [9.539, 5.99, 7.156], [3.376, 6.123, 7.776], [5.683, 7.443, 11.698], [8.83, 5.927, 10.476], [9.103, 8.836, 6.297], [4.889, 8.8, 11.507], [0.2, 1.754, 9.267], [10.342, 3.314, 7.196], [8.037, 3.23, 12.336], [6.702, 3.262, 11.408], [9.23, 7.217, 6.112], [2.917, 1.657, 11.513], [6.845, 0.235, 11.92], [4.453, 5.094, 9.993], [9.149, 4.807, 9.305], [0.074, 0.751, 10.516], [4.172, 0.146, 9.153], [10.421, 6.47, 12.909], [7.61, 5.598, 11.481], [10.171, 6.014, 11.381], [3.336, 5.755, 12.162], [2.571, 7.11, 11.639], [7.96, 9.428, 8.392], [1.493, 0.821, 11.287], [10.077, 9.769, 10.044], [6.523, 4.466, 5.9], [3.907, 4.44, 5.763], [3.986, 0.092, 6.008], [8.591, 9.062, 9.829], [1.427, 7.761, 5.934], [8.323, 10.082, 6.965], [5.418, 4.027, 12.194], [1.394, 7.229, 12.739], [5.176, 6.732, 6.001], [1.083, 5.178, 8.587], [6.45, 5.825, 8.118], [5.37, 0.556, 8.148], [7.682, 3.477, 21.114], [0.849, 3.631, 16.088], [7.696, 3.397, 23.584], [4.004, 2.709, 20.433], [7.737, 0.337, 21.207], [1.421, 7.218, 20.151], [7.697, 7.178, 24.963], [0.701, 5.931, 23.382], [4.196, 3.402, 23.594], [5.947, 4.513, 23.867], [4.195, 7.18, 24.969], [7.118, -0.176, 19.338], [5.947, -0.731, 23.876], [0.696, 3.401, 23.593], [9.446, 0.632, 25.356], [7.502, 4.812, 19.685], [2.445, 0.636, 25.363], [4.196, 1.932, 24.987], [5.947, 0.634, 25.354], [3.111, 6.813, 18.764], [8.139, 6.608, 20.343], [3.96, 5.003, 18.936], [2.447, 8.329, 25.4], [2.446, 3.081, 25.406], [6.198, 2.214, 18.145], [6.345, 7.558, 20.228], [9.443, 3.077, 25.405], [0.699, 8.655, 23.584], [4.189, 0.683, 23.4], [3.439, 1.177, 18.296], [2.445, 5.886, 25.347], [2.23, 4.588, 21.635], [7.695, 0.679, 23.398], [0.108, 9.526, 19.33], [8.879, 1.906, 20.512], [5.956, 4.491, 21.764], [2.464, 9.497, 21.642], [4.155, 4.632, 20.884], [6.924, 8.116, 14.195], [4.184, 5.931, 23.383], [0.539, 8.849, 21.081], [0.698, 7.179, 24.968], [5.948, 8.325, 25.395], [2.446, -0.725, 23.881], [7.696, 8.652, 23.577], [9.43, 4.482, 21.739], [10.008, 5.653, 19.446], [4.195, 8.656, 23.584], [6.445, 8.598, 18.494], [0.696, 1.932, 24.988], [5.17, 1.349, 19.464], [9.448, 5.882, 25.335], [0.52, 5.701, 21.228], [9.446, 4.512, 23.867], [2.446, 4.519, 23.872], [4.387, 8.689, 21.224], [5.992, 9.735, 21.801], [5.95, 3.078, 25.406], [3.595, 8.972, 15.326], [9.768, 6.315, 16.653], [5.945, 5.884, 25.334], [0.698, 0.684, 23.401], [7.696, 1.93, 24.984], [3.866, 6.861, 20.706], [9.475, -0.56, 21.788], [9.445, 8.322, 25.393], [1.585, 6.048, 17.668], [0.084, 4.593, 17.799], [9.448, -0.731, 23.876], [4.626, 7.483, 17.583], [7.695, 5.925, 23.38], [2.305, 2.443, 17.04], [8.499, 7.826, 18.854], [3.42, -0.642, 17.26], [2.495, 5.449, 15.008], [0.078, 7.853, 17.991], [5.542, 9.85, 16.896], [9.572, 7.685, 13.555], [3.753, 3.346, 16.142], [7.95, 5.655, 14.615], [2.092, 8.536, 17.879], [1.42, -0.488, 13.942], [5.115, 6.265, 14.584], [1.07, 3.044, 18.631], [9.721, 7.284, 21.509], [6.193, 4.638, 17.166], [7.48, 2.947, 15.064], [9.858, 8.917, 16.431], [5.362, 8.055, 15.567], [4.518, 9.559, 19.426], [9.866, 2.19, 14.036], [1.385, 1.88, 20.975], [8.807, 1.155, 17.712], [8.904, 3.796, 17.099], [6.613, 6.377, 13.184], [5.315, 1.487, 14.878], [8.685, 7.51, 15.439], [7.064, 7.655, 16.747], [6.408, 1.868, 21.093], [0.041, 5.201, 13.868], [2.181, 0.665, 16.17], [9.145, 3.932, 15.062]]}, "run_times": ["melt and quench of 2 cells with the learned potential PET-MAD, 64 runs (174 atoms): 2,303 to 6,166 s each on 4 vCPUs (AMD EPYC, Intel Xeon).", "r²SCAN relaxation, 127 runs (174 atoms): 258 to 2,136 s each on 16 vCPUs (AMD EPYC, Intel Xeon).", "HSE06 single point, 4 runs (174 atoms): 678 to 1,135 s each on 16 vCPUs (AMD EPYC)."]}